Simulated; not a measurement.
{"material": "La₂Ni₃ on GaAs(001)", "family": "metallic compounds on III–V and II–VI semiconductors", "design": {"semiconductor": "GaAs", "face": "(001)", "contact": "La2Ni3"}, "name": "La₂Ni₃ on GaAs(001)", "semiconductor": "GaAs", "semiconductor_face": "(001)", "contact": "La2Ni3", "contact_structure": "relaxed from COD 1540869", "contact_space_group": "Cmce", "spin": "none, so any magnetic order is left out", "terminating_element": null, "segregated_element": null, "method": "Periodic cells of alternating semiconductor and contact, each with two interfaces and its own orientation of the contact, which takes the strain. The learned potential PET-MAD chose each cell's endings and arrangement. Our DFT code then relaxed all but the semiconductor's middle in r²SCAN (PAW, 480 eV). A barrier joins r²SCAN's Fermi level to the bulk's HSE06 band edges through the electrostatic potential in that middle, with spin–orbit coupling in the valence edge. It and the interface energy are means of the cell's two interfaces. The interface energy is against the bulk semiconductor and the strained contact, whose strain energy is the learned potential's, at the chemical potentials given, which are in the middle of any range that is left free, and against the pure element for any added atoms. That with no reservoir has each cell at the potentials that favour it least, of those that the two crystals allow. A relaxation has settled once its forces are under 0.12 eV/Å and the next step promises under 0.03 eV, or once they are under 0.35 eV/Å and two steps have gained under 0.03 eV.", "check_against_measurements": {"summary": "This method failed its comparison with measurements on such contacts. Against 47 published barriers of cleanly laid contacts on III–V crystals, nearly all pure metals and two on an antimony-covered face, it was 0.30 eV off (root mean square), and 0.19 eV too low on average. The difference between two contacts on one crystal was 0.22 eV off, which is worse than the 0.17 eV of predicting none, though the difference between two semiconductors under one metal did beat that. These compounds, the ordered alloys and interface energies are unchecked. So these values are this method's, and aren't known to be a real contact's.", "properties": {}}, "notes": ["arsenic's chemical potential is against its layers as r²SCAN relaxed them, which lie much further apart than in grey arsenic", "every interface is clean and at 0 K; the search lets the outer 3 to 4 Å of each crystal mix, which for a reactive metal can take up most or all of the contact, as that may be only 11 Å thick", "the search is short and can miss the lowest arrangement, and the barriers have no image lowering or band bending", "the k-mesh is shifted to leave out the zone's centre, so states at a band's very edge aren't sampled; a negative barrier means that the Fermi level lies in the band, and its size is rough", "VASP supplied the band edges' small steps from the k-mesh to the true extrema, and the spin–orbit shift"], "caution": "Some of these results are doubtful; see the notes after them.", "electron_barrier_eV": 0.31, "hole_barrier_eV": 0.91, "hse06_band_gap_eV": 1.23, "interface_energy_J_per_m2": -1.74, "interface_energy_with_no_reservoir_J_per_m2": -1.15, "values_are": "means over the cells", "cells_without_a_result": 0, "barrier_standard_error_eV": 0.1, "barrier_standard_error_is": "from the 0.14 eV by which such a contact's cells usually scatter", "chemical_potentials_against_the_elements_eV": {"Ga": -0.45, "As": -0.45, "La": -0.34, "Ni": -0.23}, "cells": [{"contact_face": "(010)", "contact_strains_percent": [0.1, -4.7], "area_angstrom2": 112.5, "formula": "As62Ga55La39Ni36", "electron_barrier_eV": 0.29, "hole_barrier_eV": 0.94, "interface_energy_J_per_m2": -1.82, "rough_electron_barriers_at_the_semiconductors_upper_and_lower_faces_from_the_field_in_its_middle_eV": [0.09, 0.48], "k_mesh": [4, 2, 1], "largest_force_eV_per_angstrom": 0.069, "relaxation_settled": true, "thickest_mixed_layer_angstrom": 5.2, "contact_atoms": 75, "contact_atoms_over_3.6_angstrom_from_the_semiconductors": 30, "structure_from_the_learned_potential": {"lattice_angstrom": [[4.01, 8.019, 0.0], [-12.029, 4.01, 0.0], [-5.012, 3.78, 37.968]], "species": ["Ni", "Ni", "Ni", "As", "Ni", "Ni", "Ni", "La", "La", "La", "La", "As", "La", "La", "La", "As", "La", "La", "Ga", "As", "As", "As", "Ga", "La", "Ga", "La", "La", "Ga", "Ga", "La", "Ga", "As", "As", "As", "As", "As", "As", "As", "Ga", "Ga", "Ga", "Ga", "Ga", "Ga", "Ga", "As", "As", "As", "As", "As", "As", "As", "Ga", "Ga", "Ga", "Ga", "Ga", "Ga", "Ga", "As", "As", "As", "As", "As", "As", "As", "Ga", "Ga", "Ga", "Ga", "Ga", "Ga", "Ga", "As", "As", "As", "As", "As", "As", "As", "Ga", "Ga", "Ga", "Ga", "Ga", "Ga", "Ga", "As", "As", "As", "As", "As", "As", "As", "Ga", "Ga", "Ga", "Ga", "Ga", "Ga", "Ga", "As", "As", "As", "As", "As", "As", "As", "Ga", "Ga", "Ga", "Ga", "Ga", "Ga", "Ga", "As", "As", "As", "As", "As", "As", "As", "La", "Ga", "Ga", "Ga", "Ga", "Ga", "Ga", "Ga", "La", "La", "La", "As", "La", "As", "La", "As", "La", "La", "As", "As", "As", "As", "La", "La", "La", "La", "La", "La", "Ni", "Ni", "Ni", "Ni", "Ni", "Ni", "Ni", "Ni", "Ni", "Ni", "Ni", "Ni", "Ni", "Ni", "Ni", "Ni", "Ni", "Ni", "La", "La", "La", "La", "La", "La", "La", "La", "La", "La", "La", "La", "Ni", "Ni", "Ni", "Ni", "Ni", "Ni", "Ni", "Ni", "Ni", "Ni", "Ni", "Ni"], "cartesian_positions_angstrom": [[-4.491, 9.807, -15.514], [0.669, 1.58, -15.26], [-0.562, 3.672, -15.336], [-8.074, 9.085, -15.109], [-1.795, 5.74, -15.273], [-3.267, 7.829, -14.993], [-9.817, 3.71, -14.832], [-4.421, 5.396, -14.858], [-2.698, 1.65, -14.822], [1.037, 5.828, -14.793], [-8.067, 5.99, -14.611], [-1.164, 7.767, -13.984], [-6.59, 2.567, -13.74], [-5.706, 8.734, -13.242], [0.99, 2.437, -12.877], [-9.213, 3.843, -12.494], [-8.262, 11.061, -12.712], [-1.848, 4.686, -12.326], [-3.064, 7.646, -12.299], [-5.883, 5.706, -12.283], [-1.792, 1.593, -12.064], [1.083, 5.469, -11.799], [-5.01, 3.487, -11.142], [-0.122, 8.162, -10.975], [-6.911, 9.825, -10.174], [-7.9, 5.995, -10.106], [-3.871, 10.097, -9.935], [2.566, 5.817, -9.84], [-10.832, 6.034, -9.784], [-3.994, 6.138, -9.702], [-1.236, 1.922, -9.687], [-1.963, 4.064, -8.74], [-6.015, 4.076, -8.683], [-6.061, 8.04, -8.574], [-10.071, 3.915, -8.651], [-1.992, 8.094, -8.58], [1.968, 7.894, -8.515], [-9.974, 7.94, -8.385], [-3.97, 3.921, -7.206], [-0.085, 4.055, -7.118], [-8.044, 4.02, -7.123], [4.012, 8.005, -7.086], [-0.067, 8.024, -7.074], [-3.962, 8.066, -7.048], [-7.974, 8.0, -6.985], [-0.009, 2.017, -5.706], [-0.01, 6.023, -5.667], [-8.007, 5.974, -5.652], [-8.008, 10.027, -5.65], [-4.01, 2.013, -5.684], [-4.013, 5.974, -5.741], [-4.009, 10.056, -5.671], [-6.015, 10.024, -4.253], [-10.024, 6.015, -4.253], [-6.015, 2.005, -4.253], [-6.015, 6.015, -4.253], [2.005, 6.015, -4.253], [-2.005, 2.005, -4.253], [-2.005, 6.015, -4.253], [-10.024, 4.01, -2.835], [2.005, 4.01, -2.835], [-6.015, 4.01, -2.835], [-6.015, 8.019, -2.835], [2.005, 8.019, -2.835], [-2.005, 4.01, -2.835], [-2.005, 8.019, -2.835], [-4.01, 8.019, -1.418], [-8.019, 4.01, -1.418], [0.0, 8.019, -1.418], [-4.01, 4.01, -1.418], [-8.019, 8.019, -1.418], [0.0, 0.0, -1.418], [0.0, 4.01, -1.418], [-4.01, 10.024, 0.0], [-8.019, 6.015, 0.0], [-4.01, 2.005, 0.0], [-4.01, 6.015, 0.0], [-8.019, 10.024, 0.0], [0.0, 2.005, 0.0], [0.0, 6.015, 0.0], [-2.005, 6.015, 1.418], [-6.015, 2.005, 1.418], [2.005, 6.015, 1.418], [-2.005, 2.005, 1.418], [-6.015, 6.015, 1.418], [-6.015, 10.024, 1.418], [-10.024, 6.015, 1.418], [-2.005, 8.019, 2.835], [-6.015, 4.01, 2.835], [2.005, 8.019, 2.835], [-2.005, 4.01, 2.835], [-6.015, 8.019, 2.835], [-10.024, 4.01, 2.835], [2.005, 4.01, 2.835], [0.0, 4.01, 4.253], [0.0, 8.019, 4.253], [-8.019, 8.019, 4.253], [0.0, 0.0, 4.253], [-4.01, 4.01, 4.253], [-4.01, 8.019, 4.253], [-8.019, 4.01, 4.253], [0.109, 6.028, 5.693], [-4.019, 2.007, 5.648], [-8.008, 10.024, 5.753], [-0.015, 1.985, 5.647], [-3.966, 6.012, 5.694], [-4.068, 10.018, 5.711], [-8.026, 6.028, 5.68], [-1.872, 5.905, 7.034], [-6.031, 2.07, 7.018], [-2.021, 1.898, 7.032], [-6.015, 6.092, 7.05], [-10.057, 6.077, 7.044], [-6.032, 10.002, 7.222], [2.057, 6.074, 7.232], [-1.951, 8.055, 8.425], [-1.994, 3.805, 8.486], [-6.169, 4.075, 8.515], [-10.019, 4.182, 8.608], [1.872, 3.97, 8.606], [1.913, 8.119, 8.743], [-6.034, 7.912, 8.765], [-3.724, 5.806, 9.525], [-0.055, 0.976, 9.857], [-3.468, 9.25, 10.05], [-8.19, 7.539, 10.056], [-0.184, 3.645, 10.176], [-8.014, 4.566, 10.191], [-5.126, 2.691, 10.299], [-0.736, 7.92, 10.644], [-6.393, 10.253, 10.768], [1.906, 5.977, 10.943], [-2.541, 1.906, 11.643], [-3.114, 7.573, 11.94], [-6.083, 6.516, 11.993], [-4.206, 4.256, 12.159], [-10.066, 6.089, 12.167], [3.752, 8.071, 12.559], [-2.938, 10.47, 12.87], [-1.293, 5.673, 13.171], [-5.77, 9.131, 13.382], [1.446, 4.488, 13.786], [-7.74, 5.113, 14.103], [-0.216, 9.177, 14.408], [-6.263, 11.447, 15.116], [2.0, 7.202, 14.971], [-7.736, 7.935, 15.261], [-3.868, 7.684, 15.238], [-4.647, 4.136, 15.214], [-0.957, 2.643, 15.395], [1.699, 3.394, 15.951], [-0.906, 7.374, 15.761], [0.294, 5.31, 15.847], [-7.444, 3.531, 15.877], [-2.103, 9.562, 15.882], [-8.897, 5.521, 16.149], [-9.403, 9.437, 17.113], [-3.686, 1.484, 16.763], [-6.619, 5.482, 17.144], [-11.08, 5.556, 17.289], [-2.044, 5.369, 16.428], [-4.387, 9.627, 17.014], [-1.461, 1.525, 17.841], [-4.224, 5.501, 17.642], [-6.864, 9.556, 17.476], [-8.235, 11.522, 17.529], [-2.855, 3.518, 17.728], [-5.531, 7.545, 17.625], [-0.008, 4.05, 18.435], [-2.529, 7.579, 18.325], [-9.179, 3.792, 18.424], [-8.52, 7.18, 18.494], [0.815, 7.318, 18.256], [-5.744, 2.898, 18.305], [0.348, 1.259, 20.422], [-2.541, 4.996, 20.409], [-5.192, 8.974, 20.072], [-3.34, 1.868, 20.524], [-5.834, 5.577, 20.245], [-8.568, 10.15, 20.077], [0.564, 5.5, 20.831], [-2.282, 9.403, 20.786], [-8.776, 5.545, 20.745], [-10.157, 7.516, 21.087], [-0.828, 7.433, 20.892], [-7.524, 3.419, 20.896], [1.564, 7.494, 21.706], [-5.303, 3.216, 22.229], [-7.674, 7.668, 21.383], [-0.516, 3.589, 21.721], [-3.247, 7.266, 21.62], [-9.924, 3.515, 21.544]]}, "structure_relaxed_in_r2scan": {"lattice_angstrom": [[4.01, 8.019, 0.0], [-12.029, 4.01, 0.0], [-5.094, 3.639, 38.047]], "species": ["Ni", "Ni", "Ni", "As", "Ni", "Ni", "Ni", "La", "La", "La", "La", "As", "La", "La", "La", "As", "La", "La", "Ga", "As", "As", "As", "Ga", "La", "Ga", "La", "La", "Ga", "Ga", "La", "Ga", "As", "As", "As", "As", "As", "As", "As", "Ga", "Ga", "Ga", "Ga", "Ga", "Ga", "Ga", "As", "As", "As", "As", "As", "As", "As", "Ga", "Ga", "Ga", "Ga", "Ga", "Ga", "Ga", "As", "As", "As", "As", "As", "As", "As", "Ga", "Ga", "Ga", "Ga", "Ga", "Ga", "Ga", "As", "As", "As", "As", "As", "As", "As", "Ga", "Ga", "Ga", "Ga", "Ga", "Ga", "Ga", "As", "As", "As", "As", "As", "As", "As", "Ga", "Ga", "Ga", "Ga", "Ga", "Ga", "Ga", "As", "As", "As", "As", "As", "As", "As", "Ga", "Ga", "Ga", "Ga", "Ga", "Ga", "Ga", "As", "As", "As", "As", "As", "As", "As", "La", "Ga", "Ga", "Ga", "Ga", "Ga", "Ga", "Ga", "La", "La", "La", "As", "La", "As", "La", "As", "La", "La", "As", "As", "As", "As", "La", "La", "La", "La", "La", "La", "Ni", "Ni", "Ni", "Ni", "Ni", "Ni", "Ni", "Ni", "Ni", "Ni", "Ni", "Ni", "Ni", "Ni", "Ni", "Ni", "Ni", "Ni", "La", "La", "La", "La", "La", "La", "La", "La", "La", "La", "La", "La", "Ni", "Ni", "Ni", "Ni", "Ni", "Ni", "Ni", "Ni", "Ni", "Ni", "Ni", "Ni"], "cartesian_positions_angstrom": [[-4.382, 9.885, -15.615], [0.684, 1.664, -15.234], [-0.468, 3.782, -15.374], [-8.09, 9.1, -15.149], [-1.705, 5.877, -15.413], [-3.166, 7.906, -15.084], [-9.69, 3.793, -14.962], [-4.308, 5.453, -14.62], [-2.743, 1.756, -14.784], [1.109, 5.973, -14.808], [-8.016, 6.022, -14.701], [-1.096, 7.852, -13.988], [-6.552, 2.663, -13.696], [-5.651, 8.89, -13.326], [1.147, 2.499, -12.904], [-9.14, 3.926, -12.454], [-8.157, 11.2, -12.773], [-1.493, 4.829, -12.554], [-3.018, 7.663, -12.372], [-6.168, 6.052, -12.36], [-1.745, 1.734, -11.984], [1.328, 5.571, -11.809], [-4.071, 3.223, -12.016], [-0.081, 8.162, -10.893], [-6.861, 9.878, -10.115], [-7.959, 5.996, -10.049], [-3.788, 10.028, -9.991], [2.652, 5.851, -9.743], [-10.872, 5.974, -9.81], [-4.088, 5.881, -10.053], [-1.267, 1.933, -9.552], [-1.99, 4.084, -8.679], [-6.082, 3.997, -8.602], [-6.014, 7.986, -8.587], [-10.041, 3.896, -8.585], [-2.096, 7.919, -8.606], [1.949, 7.886, -8.442], [-9.98, 7.925, -8.371], [-4.006, 3.928, -7.181], [-0.082, 4.059, -7.109], [-7.996, 3.997, -7.064], [4.032, 7.998, -7.06], [-0.145, 7.98, -7.1], [-4.007, 7.998, -7.054], [-7.955, 7.989, -7.004], [-0.008, 2.022, -5.687], [-0.014, 6.017, -5.646], [-8.018, 5.978, -5.626], [-8.006, 10.011, -5.639], [-4.026, 1.982, -5.694], [-4.02, 5.953, -5.694], [-4.015, 10.01, -5.652], [-6.015, 10.024, -4.253], [-10.024, 6.015, -4.253], [-6.015, 2.005, -4.253], [-6.015, 6.015, -4.253], [2.005, 6.015, -4.253], [-2.005, 2.005, -4.253], [-2.005, 6.015, -4.253], [-10.024, 4.01, -2.835], [2.005, 4.01, -2.835], [-6.015, 4.01, -2.835], [-6.015, 8.019, -2.835], [2.005, 8.019, -2.835], [-2.005, 4.01, -2.835], [-2.005, 8.019, -2.835], [-4.01, 8.019, -1.418], [-8.019, 4.01, -1.418], [0.0, 8.019, -1.418], [-4.01, 4.01, -1.418], [-8.019, 8.019, -1.418], [0.0, 0.0, -1.418], [0.0, 4.01, -1.418], [-4.01, 10.024, 0.0], [-8.019, 6.015, 0.0], [-4.01, 2.005, 0.0], [-4.01, 6.015, 0.0], [-8.019, 10.024, 0.0], [0.0, 2.005, 0.0], [0.0, 6.015, 0.0], [-2.005, 6.015, 1.418], [-6.015, 2.005, 1.418], [2.005, 6.015, 1.418], [-2.005, 2.005, 1.418], [-6.015, 6.015, 1.418], [-6.015, 10.024, 1.418], [-10.024, 6.015, 1.418], [-2.005, 8.019, 2.835], [-6.015, 4.01, 2.835], [2.005, 8.019, 2.835], [-2.005, 4.01, 2.835], [-6.015, 8.019, 2.835], [-10.024, 4.01, 2.835], [2.005, 4.01, 2.835], [0.0, 4.01, 4.253], [0.0, 8.019, 4.253], [-8.019, 8.019, 4.253], [0.0, 0.0, 4.253], [-4.01, 4.01, 4.253], [-4.01, 8.019, 4.253], [-8.019, 4.01, 4.253], [0.137, 6.037, 5.668], [-4.02, 2.006, 5.647], [-8.0, 10.024, 5.723], [-0.034, 1.99, 5.64], [-3.964, 6.013, 5.679], [-4.052, 10.016, 5.692], [-8.032, 6.028, 5.665], [-1.852, 5.941, 6.995], [-6.027, 2.034, 7.035], [-2.034, 1.907, 7.065], [-6.026, 6.04, 7.044], [-10.068, 6.104, 7.036], [-6.023, 10.004, 7.191], [2.081, 6.102, 7.235], [-1.971, 8.032, 8.445], [-1.961, 3.886, 8.415], [-6.18, 4.035, 8.53], [-10.046, 4.183, 8.552], [1.839, 4.016, 8.573], [1.882, 8.101, 8.755], [-6.063, 7.911, 8.685], [-3.765, 5.775, 9.56], [-0.06, 1.009, 9.836], [-3.473, 9.363, 10.04], [-8.202, 7.503, 9.958], [-0.223, 3.779, 10.162], [-8.066, 4.561, 10.111], [-5.043, 2.556, 10.265], [-0.682, 7.841, 10.627], [-6.406, 10.201, 10.709], [1.994, 5.91, 11.079], [-2.58, 1.871, 11.751], [-3.14, 7.594, 11.887], [-6.142, 6.51, 12.014], [-4.226, 4.264, 12.159], [-10.042, 6.085, 12.158], [3.795, 8.07, 12.593], [-2.957, 10.494, 12.816], [-1.322, 5.68, 13.116], [-5.758, 9.158, 13.344], [1.441, 4.52, 13.795], [-7.732, 5.113, 14.128], [-0.356, 9.118, 14.306], [-6.275, 11.458, 15.134], [1.986, 7.279, 15.056], [-7.733, 7.975, 15.245], [-3.9, 7.63, 15.171], [-4.678, 4.106, 15.216], [-0.948, 2.693, 15.275], [1.68, 3.398, 15.959], [-0.919, 7.368, 15.772], [0.301, 5.328, 15.882], [-7.46, 3.539, 15.923], [-2.148, 9.529, 15.884], [-8.907, 5.529, 16.172], [-9.393, 9.49, 17.094], [-3.701, 1.494, 16.61], [-6.612, 5.488, 17.14], [-11.128, 5.55, 17.238], [-2.039, 5.349, 16.52], [-4.42, 9.591, 16.956], [-1.488, 1.536, 17.709], [-4.26, 5.453, 17.692], [-6.862, 9.546, 17.494], [-8.226, 11.52, 17.664], [-2.898, 3.461, 17.732], [-5.544, 7.536, 17.672], [-0.018, 4.046, 18.37], [-2.585, 7.549, 18.259], [-9.184, 3.767, 18.424], [-8.511, 7.188, 18.471], [0.782, 7.375, 18.256], [-5.735, 2.834, 18.268], [0.355, 1.264, 20.449], [-2.498, 5.054, 20.468], [-5.172, 8.976, 20.147], [-3.387, 1.903, 20.645], [-5.829, 5.523, 20.375], [-8.638, 10.107, 20.195], [0.59, 5.459, 20.819], [-2.313, 9.345, 20.777], [-8.758, 5.527, 20.756], [-10.102, 7.536, 21.083], [-0.799, 7.408, 20.881], [-7.548, 3.376, 20.939], [1.576, 7.463, 21.679], [-5.359, 3.162, 22.329], [-7.676, 7.61, 21.465], [-0.456, 3.542, 21.743], [-3.188, 7.251, 21.798], [-9.925, 3.532, 21.592]]}}, {"contact_face": "(111)", "contact_strains_percent": [5.2, -6.8], "area_angstrom2": 48.2, "formula": "As28Ga23La17Ni20", "electron_barrier_eV": 0.34, "hole_barrier_eV": 0.89, "interface_energy_J_per_m2": -1.65, "k_mesh": [6, 4, 1], "largest_force_eV_per_angstrom": 0.047, "relaxation_settled": true, "thickest_mixed_layer_angstrom": 3.3, "contact_atoms": 37, "contact_atoms_over_3.6_angstrom_from_the_semiconductors": 17, "structure_from_the_learned_potential": {"lattice_angstrom": [[4.01, 4.01, 0.0], [-8.019, 4.01, 0.0], [-0.88, 0.577, 39.599]], "species": ["Ni", "Ni", "La", "La", "Ni", "Ni", "As", "As", "As", "La", "La", "La", "Ga", "Ga", "As", "As", "As", "Ga", "Ga", "Ga", "As", "As", "As", "Ga", "Ga", "Ga", "As", "As", "As", "Ga", "Ga", "Ga", "As", "As", "As", "Ga", "Ga", "Ga", "As", "As", "As", "Ga", "Ga", "Ga", "As", "As", "As", "Ga", "Ga", "Ga", "As", "As", "As", "Ga", "Ga", "Ga", "La", "La", "As", "As", "Ni", "La", "As", "As", "La", "Ni", "Ni", "Ni", "Ni", "La", "Ni", "La", "La", "Ni", "La", "Ni", "Ni", "Ni", "Ni", "La", "Ni", "La", "La", "Ni", "La", "Ni", "Ni", "Ni"], "cartesian_positions_angstrom": [[-1.825, 6.488, -15.791], [-2.466, 0.846, -15.075], [-3.027, 3.99, -14.892], [-4.7, 7.041, -14.354], [-5.845, 3.883, -13.873], [-0.362, 5.781, -13.908], [-2.051, 1.664, -12.963], [-2.275, 5.861, -12.519], [-6.132, 5.579, -12.163], [-0.151, 3.733, -11.898], [-4.086, 3.6, -11.197], [-4.112, 7.662, -10.857], [1.25, 2.014, -9.567], [-1.485, 2.083, -9.643], [-1.997, 4.282, -8.695], [-5.996, 3.889, -8.62], [2.006, 4.041, -8.38], [-3.963, 4.007, -7.169], [-0.125, 4.047, -7.068], [-7.918, 3.938, -7.028], [-4.004, 5.953, -5.667], [-0.003, 2.001, -5.7], [-4.011, 2.038, -5.688], [-2.005, 2.005, -4.253], [-2.005, 6.015, -4.253], [-6.015, 6.015, -4.253], [-2.005, 4.01, -2.835], [-6.015, 4.01, -2.835], [2.005, 4.01, -2.835], [0.0, 0.0, -1.418], [0.0, 4.01, -1.418], [-4.01, 4.01, -1.418], [0.0, 2.005, 0.0], [0.0, 6.015, 0.0], [-4.01, 6.015, 0.0], [-2.005, 6.015, 1.418], [2.005, 2.005, 1.418], [-2.005, 2.005, 1.418], [-6.015, 4.01, 2.835], [2.005, 4.01, 2.835], [-2.005, 4.01, 2.835], [0.0, 4.01, 4.253], [-4.01, 4.01, 4.253], [0.0, 0.0, 4.253], [0.004, 6.02, 5.712], [-4.014, 6.015, 5.684], [-0.014, 1.997, 5.666], [1.98, 2.018, 7.054], [-1.972, 2.073, 7.117], [-2.032, 5.995, 7.106], [1.97, 4.025, 8.493], [-5.903, 4.015, 8.537], [-1.886, 4.045, 8.647], [-3.996, 7.533, 9.666], [-3.87, 3.196, 9.87], [0.201, 4.609, 10.15], [1.794, 2.079, 11.147], [-2.177, 5.787, 11.385], [3.817, 4.087, 12.065], [-4.293, 4.018, 12.215], [-0.063, 3.951, 12.495], [-2.358, 1.984, 13.302], [0.967, 2.677, 14.215], [-1.2, 4.95, 14.366], [-6.255, 3.747, 14.52], [-3.478, 4.971, 15.327], [-5.365, 6.443, 15.77], [-3.772, 2.498, 15.814], [0.775, 4.198, 15.965], [-0.634, 1.286, 16.618], [-3.543, 6.736, 17.241], [-1.742, 4.518, 17.321], [-4.947, 3.966, 17.874], [-3.022, 1.799, 18.031], [1.867, 3.023, 18.528], [-7.472, 4.325, 19.168], [-1.174, 1.933, 19.574], [-3.172, 5.95, 19.5], [-2.882, 3.544, 19.942], [-0.213, 4.842, 20.513], [0.684, 2.003, 21.066], [-5.421, 3.911, 21.418], [-4.662, 7.383, 21.688], [-2.933, 5.192, 21.742], [-1.65, 2.625, 22.756], [0.877, 3.765, 22.843], [-1.162, 5.381, 23.251], [-6.814, 5.43, 23.431]]}, "structure_relaxed_in_r2scan": {"lattice_angstrom": [[4.01, 4.01, 0.0], [-8.019, 4.01, 0.0], [-0.82, 0.44, 39.692]], "species": ["Ni", "Ni", "La", "La", "Ni", "Ni", "As", "As", "As", "La", "La", "La", "Ga", "Ga", "As", "As", "As", "Ga", "Ga", "Ga", "As", "As", "As", "Ga", "Ga", "Ga", "As", "As", "As", "Ga", "Ga", "Ga", "As", "As", "As", "Ga", "Ga", "Ga", "As", "As", "As", "Ga", "Ga", "Ga", "As", "As", "As", "Ga", "Ga", "Ga", "As", "As", "As", "Ga", "Ga", "Ga", "La", "La", "As", "As", "Ni", "La", "As", "As", "La", "Ni", "Ni", "Ni", "Ni", "La", "Ni", "La", "La", "Ni", "La", "Ni", "Ni", "Ni", "Ni", "La", "Ni", "La", "La", "Ni", "La", "Ni", "Ni", "Ni"], "cartesian_positions_angstrom": [[-1.938, 6.501, -15.851], [-2.469, 0.97, -15.212], [-3.088, 4.014, -14.877], [-4.778, 7.032, -14.466], [-5.882, 3.898, -13.92], [-0.44, 5.747, -14.008], [-2.099, 1.617, -13.062], [-2.293, 5.868, -12.516], [-6.06, 5.569, -12.142], [-0.194, 3.637, -12.019], [-4.073, 3.536, -11.172], [-4.155, 7.726, -10.963], [1.224, 2.046, -9.51], [-1.512, 2.11, -9.675], [-1.994, 4.287, -8.638], [-6.03, 3.896, -8.6], [2.034, 4.059, -8.356], [-3.97, 4.011, -7.168], [-0.116, 4.051, -7.064], [-7.931, 3.924, -7.004], [-4.004, 5.943, -5.64], [0.001, 2.003, -5.686], [-4.01, 2.042, -5.672], [-2.005, 2.005, -4.253], [-2.005, 6.015, -4.253], [-6.015, 6.015, -4.253], [-2.005, 4.01, -2.835], [-6.015, 4.01, -2.835], [2.005, 4.01, -2.835], [0.0, 0.0, -1.418], [0.0, 4.01, -1.418], [-4.01, 4.01, -1.418], [0.0, 2.005, 0.0], [0.0, 6.015, 0.0], [-4.01, 6.015, 0.0], [-2.005, 6.015, 1.418], [2.005, 2.005, 1.418], [-2.005, 2.005, 1.418], [-6.015, 4.01, 2.835], [2.005, 4.01, 2.835], [-2.005, 4.01, 2.835], [0.0, 4.01, 4.253], [-4.01, 4.01, 4.253], [0.0, 0.0, 4.253], [0.009, 6.024, 5.694], [-4.02, 6.018, 5.669], [-0.011, 2.0, 5.646], [1.972, 2.043, 7.055], [-1.965, 2.082, 7.103], [-2.03, 5.992, 7.094], [1.979, 4.056, 8.464], [-5.93, 4.022, 8.493], [-1.87, 4.045, 8.621], [-4.003, 7.314, 9.583], [-3.895, 3.25, 9.803], [0.224, 4.639, 10.116], [1.8, 2.034, 11.126], [-2.177, 5.817, 11.392], [3.838, 4.056, 12.066], [-4.253, 4.004, 12.195], [-0.063, 4.025, 12.458], [-2.279, 1.949, 13.244], [0.877, 2.675, 14.199], [-1.196, 4.966, 14.387], [-6.276, 3.782, 14.481], [-3.497, 5.033, 15.38], [-5.382, 6.529, 15.742], [-3.746, 2.573, 15.827], [0.744, 4.247, 15.9], [-0.658, 1.358, 16.616], [-3.564, 6.765, 17.25], [-1.766, 4.569, 17.335], [-4.952, 3.95, 17.888], [-3.05, 1.786, 18.064], [1.861, 3.058, 18.426], [-7.444, 4.327, 19.179], [-1.163, 1.927, 19.565], [-3.192, 5.926, 19.53], [-2.905, 3.504, 19.969], [-0.25, 4.77, 20.542], [0.695, 1.972, 21.058], [-5.443, 3.884, 21.51], [-4.664, 7.316, 21.628], [-2.947, 5.144, 21.794], [-1.576, 2.572, 22.864], [0.895, 3.695, 22.858], [-1.152, 5.295, 23.273], [-6.834, 5.332, 23.465]]}}], "notes_on_the_results": {"notes": ["in cells 1 and 2 the two interfaces together are rich in the semiconductor's anions, as the search could choose among a face's endings and add atoms; a real contact with fewer to draw on could have another barrier", "at electron barriers under 0.23 eV the Fermi level is inside r²SCAN's own conduction band, whose electrons may hold the barrier up", "in all of its cells the two crystals have mixed, so the interface isn't abrupt: the barrier there is that of the mixed layer found, and not of the contact's own crystal and face, and the interface energy includes the heat of that reaction, as far as this thin cell and short search let it go", "the search could add or remove atoms at the chemical potentials given, as if from a reservoir, and the interface energy includes what that gained; had the two crystals been their only source, with pure elements left over, the same cells would give −1.15 J/m², or less if those elements reacted in turn", "the calculated gap is 0.2 to 0.4 eV narrower than the measured one"]}, "run_times": ["structure search with the learned potential PET-MAD, 2 runs (88 to 192 atoms): 728 to 1,573 s each on 16 vCPUs (AMD EPYC).", "r²SCAN relaxation in our DFT code (192 atoms): 495 s on 60 vCPUs (AMD EPYC).", "r²SCAN single point in our DFT code (192 atoms): 677 s on 60 vCPUs (AMD EPYC).", "r²SCAN relaxation in our DFT code (88 atoms): 234 s on 16 vCPUs (AMD EPYC).", "r²SCAN single point in our DFT code (88 atoms): 175 s on 16 vCPUs (AMD EPYC)."]}